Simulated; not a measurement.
{"film": "amorphous In–Ga oxide (In:Ga = 1:1)", "defect": "an oxygen vacancy", "method": "Plane-wave PAW DFT in VASP 6.6.1, with the potentials In_d, Ga_d_GW, Zn, O and H, at 450 eV, in a periodic amorphous cell of about 72 metal atoms, made self-consistent at the one k-point (¼, ¼, ¼). Each run begins with a rough one in PBEsol, which in a charged cell gives a BRMIX warning, as it starts from neutral atoms. Every run is a single point at a structure that r²SCAN relaxed in our DFT code, in a cell that a learned potential had quenched. A defect's structure is a minimum from a search about one site. It needn't be the lowest there, nor its charge the stable one. The cell has one defect for about 100 O, and a uniform background cancels any charge. Its O are matched to the perfect film's by the least movement, which also names any vacant site, and a distance from the defect is from the nearest of that site and its H. The O K edge is the absorption of X-rays by one O's 1s electron, in the dipole approximation, as the mean of three polarisations. The cell is made self-consistent, without spin, with a whole 1s electron or half of one taken from that O and from the cell, in the meta-GGA r²SCAN or LAK. With that density held, the empty levels are found at four special k-points. A line's energy is its level, plus the cost in total energy of the whole hole in the same functional, plus one constant for each method, which puts crystalline ZnO's highest peak at 537.6 eV, the median of seven published spectra, which span 1.1 eV. Lines are Gaussians, 1 eV wide at half height, and there are no vibrations or excitations of a second electron. Everything is for 528 to 548 eV. The edge is where the cross-section first reaches 0.25 Mb, the mean energy is weighted by it, and a peak is a maximum that stands out by 3% of the highest. An initial-state shift is the depth of r²SCAN's 1s level with no hole, less the mean in the perfect cell. For that, the levels of the half of the atoms that lie furthest from the defect are aligned with the perfect cell's. The O is the hydroxyl's, or at a vacancy the one within 4 Å whose level the vacancy changes most, up or down. It's compared with the O at the same site of the perfect film. A film's spectrum would be the mean over all its O. In, Ga and Zn count as bonded to O within 2.65, 2.35 and 2.5 Å, and to H within 2.45, 2.2 and 2.25, and H to O within 1.3.", "film's_making": "The film is modelled by 8 cubic, periodic and stoichiometric cells of 180 atoms, with no surface and no hydrogen of their own. A learned potential cooled each from a melt, at 10 K/ps from 1,900 to 700 K, at no pressure. r²SCAN relaxed the cells to zero pressure, though a cube keeps a shear stress of about 1 GPa, and aged them: it put a vacancy (neutral, and +2) or a proton at each O, or a hydride beside each metal atom, relaxed, undid that and relaxed again, and kept any form that was over 0.04 eV lower with no O–O or metal–metal bond. A wider search can still find lower ones. A sputtered or ALD film isn't made so, and its structure may differ.", "known_errors": "At three sites in r²SCAN with a whole hole, a 3×3×3 mesh in place of the four k-points changed the cross-section by 1% on average, and moved the edge and peaks by at most 0.1 eV, though a faint peak can come or go. No larger cell was tried, and no second code has repeated a spectrum.", "lab_check": "Six measured peaks of crystalline β-Ga₂O₃, In₂O₃ and Mg(OH)₂ were compared with our nearest ones. On the scale that we had fixed beforehand, from the highest peaks of ZnO and MgO, r²SCAN's with a whole hole were 1.0 eV off on average, or 30% of the peaks' spacing, which misses our bar of 15%. That matched different peaks of MgO, so after seeing the spectra we set the scale here on ZnO alone. On it the miss is 0.5 eV (15%) with a whole hole in either functional, which is no fresh test. Half a hole does as well on the oxides, but gives no separate first peak in the hydroxide. The heights weren't checked, and we found no measured spectrum of a film like these or of a defect.", "series": "O K edges: oxygen vacancies in amorphous In–Ga oxide (In:Ga = 1:1)", "cell": {"name": "cell 2, site 170", "atoms_with_no_defect": "In36 Ga36 O108", "side_Å": 13.21, "film's_density_g/cm³": 6.02}, "charge": "0", "metals_about_the_vacant_site_in_the_perfect_film": "In2Ga", "atoms_within_4_Å_of_the_defect_or_described_below,_by_their_numbers_in_this_cell,_xyz_in_Å": "the vacant site: 0.00 0.00 0.00; Ga 70: 0.05 -0.78 1.30; In 11: 1.60 0.38 -0.46; O 89: 0.55 1.71 -1.78; O 149: -1.25 0.14 2.22; O 134: -2.69 -0.37 -0.05; In 30: -2.13 1.44 0.88; O 146: -0.88 -2.44 1.12; O 140: -0.66 2.82 0.60; O 78: -0.59 -0.90 -2.93; Ga 66: -0.68 0.93 -2.93; O 107: 1.27 -0.84 2.78; Ga 45: 0.95 -1.86 -2.47; O 106: 2.40 -0.81 -2.13; O 116: 2.64 -1.97 0.50; Ga 36: -2.71 -1.99 0.79; O 81: 0.64 -3.26 -1.36; O 117: -2.40 1.45 -2.26; O 173: 3.29 1.53 0.05; In 5: -0.04 3.65 -1.22", "O": "atom 107", "is": "the most changed O within 4 Å", "neighbours_(and_how_many_O_each_metal_has)": "Ga at 1.87 Å (4 O), Ga at 1.88 Å (4 O), Ga at 1.91 Å (3 O)", "from_the_defect_Å": 3.16, "in_the_perfect_film": "Ga at 1.85 Å (4 O), Ga at 1.91 Å (4 O), Ga at 1.91 Å (4 O)", "moved_from_there_Å": 0.16, "initial-state_shift_in_r²SCAN_eV": 0.45, "of_which_the_change_from_the_perfect_film_eV": -0.39, "absorption_in_the_perfect_film": {"cross-section_in_Mb_at_every_0.5_eV_from_528_eV": {"r²SCAN, whole hole": "0.00 0.00 0.00 0.00 0.00 0.00 0.00 0.01 0.03 0.08 0.20 0.41 0.67 1.05 1.45 1.49 1.33 1.13 1.04 0.91 0.71 0.61 0.58 0.51 0.44 0.44 0.48 0.48 0.44 0.40 0.36 0.34 0.36 0.38 0.41 0.37 0.31 0.29 0.29 0.31 0.35", "r²SCAN, half a hole": "0.00 0.00 0.00 0.00 0.00 0.00 0.00 0.01 0.04 0.09 0.19 0.30 0.43 0.67 0.97 1.34 1.54 1.46 1.38 1.22 1.01 0.91 0.84 0.68 0.61 0.62 0.64 0.62 0.59 0.50 0.43 0.43 0.45 0.50 0.50 0.41 0.35 0.33 0.34 0.36 0.41", "LAK, whole hole": "0.00 0.00 0.00 0.00 0.00 0.00 0.00 0.01 0.03 0.09 0.21 0.43 0.72 1.12 1.45 1.41 1.27 1.09 0.96 0.83 0.67 0.57 0.54 0.48 0.42 0.42 0.47 0.48 0.44 0.40 0.34 0.33 0.35 0.37 0.39 0.36 0.30 0.29 0.29 0.31 0.34"}, "peaks_in_eV_(and_Mb)": {"r²SCAN, whole hole": "535.3 (1.52), 541.2 (0.49), 545.0 (0.41)", "r²SCAN, half a hole": "536.0 (1.54), 544.7 (0.51)", "LAK, whole hole": "535.1 (1.47), 541.3 (0.48), 545.0 (0.39)"}, "edge_eV": {"r²SCAN, whole hole": 533.14, "r²SCAN, half a hole": 533.3, "LAK, whole hole": 533.11}, "mean_energy_eV": {"r²SCAN, whole hole": 538.69, "r²SCAN, half a hole": 539.16, "LAK, whole hole": 538.66}}, "absorption_with_the_defect": {"cross-section_in_Mb_at_every_0.5_eV_from_528_eV": {"r²SCAN, whole hole": "0.00 0.00 0.00 0.00 0.00 0.00 0.00 0.02 0.06 0.14 0.29 0.48 0.69 0.89 1.10 1.15 1.06 1.10 0.99 0.87 0.83 0.77 0.71 0.68 0.69 0.72 0.58 0.44 0.38 0.34 0.31 0.31 0.36 0.39 0.37 0.34 0.35 0.35 0.35 0.34 0.36", "r²SCAN, half a hole": "0.00 0.00 0.00 0.00 0.00 0.01 0.02 0.05 0.09 0.17 0.26 0.40 0.54 0.68 0.90 1.00 1.14 1.22 1.12 1.05 1.00 0.95 0.92 0.92 1.01 0.96 0.79 0.64 0.53 0.43 0.39 0.44 0.49 0.47 0.42 0.40 0.41 0.41 0.39 0.41 0.43", "LAK, whole hole": "0.00 0.00 0.00 0.00 0.00 0.00 0.01 0.02 0.07 0.16 0.31 0.50 0.71 0.91 1.10 1.13 1.04 1.01 0.92 0.84 0.78 0.71 0.66 0.64 0.66 0.69 0.57 0.43 0.38 0.34 0.31 0.31 0.36 0.38 0.35 0.33 0.35 0.35 0.35 0.35 0.36"}, "peaks_in_eV_(and_Mb)": {"r²SCAN, whole hole": "535.3 (1.16), 536.5 (1.10), 540.3 (0.72), 544.5 (0.39)", "r²SCAN, half a hole": "536.4 (1.22), 540.1 (1.02), 544.1 (0.49)", "LAK, whole hole": "535.3 (1.15), 540.4 (0.70), 544.4 (0.38)"}, "edge_eV": {"r²SCAN, whole hole": 532.87, "r²SCAN, half a hole": 532.93, "LAK, whole hole": 532.83}, "mean_energy_eV": {"r²SCAN, whole hole": 538.9, "r²SCAN, half a hole": 539.32, "LAK, whole hole": 538.88}}, "change_from_the_perfect_film_eV": {"edge": {"r²SCAN, whole hole": -0.27, "r²SCAN, half a hole": -0.36, "LAK, whole hole": -0.28}, "mean energy": {"r²SCAN, whole hole": 0.21, "r²SCAN, half a hole": 0.16, "LAK, whole hole": 0.22}}, "run_times": ["r²SCAN ground state, with core levels and field gradients, in VASP, 2 runs (179 to 180 atoms): 407 to 685 s each on 16 vCPUs (AMD EPYC).", "r²SCAN single point with a core hole, and its absorption at that density, in VASP, 2 runs (179 to 180 atoms): 2,464 to 2,571 s each on 16 vCPUs (Intel Xeon).", "r²SCAN single point with half a core hole, and its absorption at that density, in VASP, 2 runs (179 to 180 atoms): 1,519 to 1,549 s each on 16 vCPUs (AMD EPYC).", "LAK single point with a core hole, and its absorption at that density, in VASP, 2 runs (179 to 180 atoms): 2,188 to 2,383 s each on 16 vCPUs (AMD EPYC, Intel Xeon).", "LAK ground state, with core levels and field gradients, in VASP, 2 runs (179 to 180 atoms): 742 to 753 s each on 16 vCPUs (Intel Xeon)."]}